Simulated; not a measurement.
{"material": "P6₃/m Nb₃S₄(10-10) on Cmcm NbB(010)", "family": "joints between two conductors", "design": {"substrate": "NbB", "film": "Nb3S4", "fit": 1}, "method": "One abrupt interface between two stoichiometric slabs in vacuum, at 0 K, with the film strained to the substrate. Indices are on the axes of each space group's standard setting. Each crystal was relaxed beforehand in r²SCAN+rVV10 in VASP. The learned potential PET-MAD ranked its faces and endings, and with D3 chose the arrangement, and but for magnetic metals and some other magnets set the film's thinning and inner displacements and each slab's far face, which DFT holds as they are. r²SCAN+rVV10 in our DFT code (PAW, 480 eV, dipole correction) relaxed up to 6 Å on each side of the interface, and the same atoms of each slab alone, for up to three pairs of endings. The values are those of the pair with the highest work of separation less the cost of its two cuts, which is the potential's less what the bare slabs gain in DFT.", "check_against_measurements": {"summary": "The works were compared with published values for 30 pairs. The 6 pairs of solid elements, whose values rest on estimated surface energies, were 0.27 J/m² off (root mean square), but the 24 of a metal on a carbide, nitride or boride, mostly measured as liquid drops and then raised by 28% (the median by which the solid metals' calculated surface energies exceed their liquids' measured surface tensions), were 1.3 J/m² too high on average, and their differences hardly beat predicting none (1.15 against 1.26 J/m²). The work functions of 41 faces, nearly all of elements, were 0.31 eV off, and 0.11 eV too low on average. Works between other compounds, and the distance, are unchecked. About a fifth of the library was added after this comparison: most of its magnets, ordered alloys and semimetals, every crystal of over 24 atoms, and those with Pr, Nd or a noble gas.", "properties": {"work of separation": {"bar": "missed, with an error in a change of 1.18 J/m², against a bar of 0.45 and 1.44 for predicting no change", "least_change_taken_as_resolved": "1.45 J/m²"}, "contact potential": {"bar": "missed, with an error in a change of 0.41 eV, against a bar of 0.30 and 0.82 for predicting no change", "least_change_taken_as_resolved": "0.45 eV"}}}, "warnings": ["Nothing tests how far the two crystals would react in time, or whether this interface could be grown. Other faces, endings or oxygen contents can give very different values."], "substrate": {"formula": "NbB", "space_group": "Cmcm", "lattice_lengths_A": [3.292, 8.725, 3.164], "face": "(010)", "cells_in_the_ending": 1, "outer_planes_before_relaxing": "Nb, B at 0.8 Å, B at 1.8 Å, Nb at 2.5 Å", "on_the_relaxed_bare_face": "each element's outermost atom lies at a depth of 0.0 Å for Nb and 0.8 Å for B", "bare_work_function_eV": 4.08}, "film": {"formula": "Nb3S4", "space_group": "P6_3/m", "lattice_lengths_A": [9.586, 9.586, 3.385], "face": "(10-10)", "cells_in_the_ending": 1, "outer_planes_before_relaxing": "S, S₂ at 0.4 Å, Nb at 0.7 Å, Nb₂ at 1.8 Å", "on_the_relaxed_bare_face": "each element's outermost atom lies at a depth of 0.0 Å for S and 0.9 Å for Nb", "note": "The lattice lengths are the unstrained crystal's, and the bare levels the strained film's.", "bare_work_function_eV": 5.15}, "fit": "1 cell of Nb₃S₄(10-10) on 3 of NbB(010), with [0001] along [100], in 31.3 Å² and 64 atoms; the film is strained by −1.0% and −2.7% in the plane and +1.9% along its normal", "values": {"work_of_separation_J_per_m2": 3.1, "shortest_distance_across_A": 2.38, "contact_potential_eV": 1.06}, "standard_errors": {"work_of_separation_J_per_m2": 0.04, "contact_potential_eV": 0.76, "shortest_distance_across_A": 0.04}, "definitions": {"work_of_separation_J_per_m2": "The energy to part the interface into two relaxed slabs, with the film still strained.", "shortest_distance_across_A": "The shortest distance between an atom of the substrate and one of the film.", "contact_potential_eV": "The film's work function less the substrate's, on the bare faces that join.", "standard_errors": "Rough allowances for tied endings, a field in a slab, charge in r²SCAN's bands or a semimetal's gap on the k-mesh. They aren't statistical, and leave out the method's own error."}, "search": ["the learned potential PET-MAD, with D3's dispersion, relaxed 32 placings of 2 pairs of endings, and has a work of separation of 3.16 J/m² for this one", "NbB ends, before relaxing and in one cell of its face, in Nb, B at 0.8 Å, B at 1.8 Å, Nb at 2.5 Å", "Nb₃S₄ ends, before relaxing and in one cell of its face, in S, S₂ at 0.4 Å, Nb at 0.7 Å, Nb₂ at 1.8 Å"], "other_endings": ["in the same DFT with Nb₃S₄ ending in Nb, S at 0.5 Å, S at 1.4 Å, Nb at 1.9 Å, which ranks 0.09 J/m² behind: contact potential −0.46 eV and work of separation 3.02 J/m², with a bare work function of 3.62 eV for Nb₃S₄ and Nb–B nearest across (its joined cell's furthest atom, of S, moved 0.19 Å)", "another pair of endings ties with the first, in this ranking or in the potential's alone, so its values could have come first"], "bonding": "shortest distance across 2.38 Å (S–Nb, the film's atom first); contacts within 1.17 times their covalent radii and 0.7 Å of both atoms' shortest: S–Nb 12.8 per nm² at 2.38–2.59 Å", "structure": {"cell_A": [[0.0, 3.292, 0.0], [-9.493, 0.0, 0.0], [0.0, 0.0, 43.2]], "symbols": "Nb B B Nb Nb B B Nb Nb B B Nb Nb B B Nb Nb B B Nb Nb B B Nb Nb B B Nb Nb B B Nb Nb B B Nb Nb S S Nb S S S Nb Nb Nb Nb S S S Nb S S Nb S S S Nb Nb Nb Nb S S S", "substrate_atoms": 36, "positions_from_the_learned_potential_A": [[-5.54, 3.29, 7.43], [-3.96, 1.64, 8.16], [-5.54, 1.64, 9.15], [-3.95, 3.29, 9.91], [-5.54, 1.65, 11.73], [-3.96, 3.29, 12.48], [-5.54, 0.0, 13.51], [-3.95, 1.65, 14.26], [-5.54, 0.0, 16.09], [-3.95, 1.65, 16.88], [-5.53, 1.65, 17.82], [-3.94, 0.0, 18.64], [-2.38, 3.29, 7.43], [-0.79, 1.64, 8.16], [-2.37, 1.64, 9.15], [-0.79, 3.29, 9.91], [-2.37, 1.65, 11.73], [-0.79, 3.29, 12.48], [-2.37, 0.0, 13.51], [-0.79, 1.65, 14.25], [-2.38, 0.0, 16.09], [-0.8, 1.65, 16.84], [-2.37, 1.65, 17.86], [-0.79, 0.0, 18.58], [-8.7, 3.29, 7.43], [-7.12, 1.64, 8.16], [-8.7, 1.64, 9.15], [-7.12, 3.29, 9.91], [-8.7, 1.65, 11.73], [-7.12, 3.29, 12.48], [-8.7, 0.0, 13.51], [-7.11, 1.65, 14.25], [-8.69, 0.0, 16.08], [-7.12, 1.65, 16.86], [-8.7, 1.65, 17.78], [-7.1, 0.0, 18.66], [-9.41, 1.66, 35.77], [-2.26, 1.66, 35.56], [-8.19, 0.02, 34.43], [-1.19, 0.02, 34.05], [-3.35, 0.02, 32.55], [-0.53, 1.66, 32.17], [-6.32, 1.66, 32.0], [-8.1, 0.02, 31.8], [-4.03, 1.66, 30.86], [-1.77, 0.02, 30.62], [-7.19, 1.66, 29.67], [-8.97, 0.03, 29.46], [-5.27, 0.0, 29.31], [-2.45, 1.67, 28.94], [-4.6, 1.66, 27.45], [-7.06, 1.65, 27.02], [-3.5, 0.0, 26.01], [-5.95, 3.29, 25.57], [-8.16, 0.01, 24.17], [-5.31, 1.64, 23.75], [-1.7, 1.65, 23.41], [-3.45, 0.0, 23.32], [-8.85, 1.65, 22.5], [-6.5, 0.0, 22.28], [-2.39, 1.65, 20.94], [-4.29, 0.0, 21.01], [-0.51, 0.0, 20.92], [-7.31, 1.65, 20.61]], "relaxed_positions_A": [[-5.54, 3.29, 7.43], [-3.96, 1.64, 8.16], [-5.54, 1.64, 9.15], [-3.95, 3.29, 9.91], [-5.54, 1.65, 11.73], [-3.96, 3.29, 12.48], [-5.54, 0.0, 13.51], [-3.96, 1.65, 14.24], [-5.55, 0.0, 16.12], [-3.96, 1.65, 16.88], [-5.54, 1.65, 17.85], [-3.88, 0.0, 18.69], [-2.38, 3.29, 7.43], [-0.79, 1.64, 8.16], [-2.37, 1.64, 9.15], [-0.79, 3.29, 9.91], [-2.37, 1.65, 11.73], [-0.79, 3.29, 12.48], [-2.37, 0.0, 13.51], [-0.79, 1.65, 14.24], [-2.39, 0.0, 16.07], [-0.81, 1.65, 16.85], [-2.39, 1.65, 17.78], [-0.88, 0.0, 18.62], [-8.7, 3.29, 7.43], [-7.12, 1.64, 8.16], [-8.7, 1.64, 9.15], [-7.12, 3.29, 9.91], [-8.7, 1.65, 11.73], [-7.12, 3.29, 12.48], [-8.7, 0.0, 13.51], [-7.12, 1.65, 14.25], [-8.71, 0.0, 16.11], [-7.13, 1.65, 16.87], [-8.72, 1.65, 17.82], [-7.12, 0.0, 18.67], [-9.33, 1.67, 35.86], [-2.17, 1.67, 35.64], [-8.1, 0.02, 34.52], [-1.11, 0.02, 34.14], [-3.27, 0.02, 32.64], [-0.45, 1.67, 32.25], [-6.23, 1.67, 32.09], [-8.01, 0.02, 31.89], [-3.94, 1.66, 30.95], [-1.68, 0.02, 30.71], [-7.1, 1.67, 29.75], [-8.88, 0.03, 29.55], [-5.18, 0.01, 29.4], [-2.36, 1.67, 29.03], [-4.52, 1.66, 27.54], [-6.97, 1.66, 27.1], [-3.41, 0.0, 26.09], [-5.86, 3.29, 25.66], [-8.08, 0.0, 24.24], [-5.24, 1.65, 23.83], [-1.6, 1.65, 23.54], [-3.37, 0.0, 23.42], [-8.75, 1.65, 22.57], [-6.45, 0.0, 22.34], [-2.28, 1.65, 21.13], [-4.19, 0.0, 21.08], [-0.4, 0.0, 20.95], [-7.23, 1.65, 20.67]], "largest_force_eV_per_A": 0.042}, "run_times": ["structure search with the learned potential PET-MAD and D3 (64 atoms): 95 s on 16 vCPUs (AMD EPYC).", "r²SCAN+rVV10 relaxation of a slab in our DFT code, 5 runs (28 to 64 atoms): 46 to 217 s each on 16 vCPUs (Intel Xeon).", "r²SCAN+rVV10 single point of a slab in our DFT code, 5 runs (28 to 64 atoms): 12 to 188 s each on 16 vCPUs (AMD EPYC, Intel Xeon)."]}